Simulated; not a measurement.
{"formula": "Ba4PuRu3O12", "space_group": "R-3m", "property": "relaxed structure and formation energy", "method": {"name": "r²SCAN+U (U = 1 eV on Pu)", "program": "dft", "known_error": "On 18 oxides and halides of Np and Pu in our tests, each left out of the fit of its elements' energies, it missed measured formation enthalpies by 0.04 eV per atom on average, but, partly against estimated enthalpies, it put some halides 0.05 to 0.27 too low."}, "notes": ["A learned potential took the relaxation's first steps, and DFT finished it. No distortion of lower symmetry was looked for, except any that an order of spins or orbitals brings, so the crystal may be unstable against one.", "The values with spin–orbit coupling rest on a further run, with no atom moved and the spins started along c. All the others leave it out.", "The hull is built from a list of measured and predicted phases of these elements, in the same method. Most of those were relaxed by a learned potential and then loosely by DFT, which in a few left the potential's cell as it was.", "The energies of the metals with a U, and of O₂, F₂ and Cl₂, each have a shift that is fitted to measured formation enthalpies.", "The density takes Pu's mass number as 244.", "A label such as Ba1 counts that element's sites, in the structure's order.", "The formation energy is relative to bcc Ba, Pu's fitted energy, hcp Ru and O₂'s fitted energy.", "Our list of phases has no other structure of this formula, so none was compared.", "The moments on plutonium are the spins alone, without the orbital moment, which opposes the spin and is usually as large or larger. The real moments on plutonium, and their order, may be quite different, or they may vanish.", "Plutonium has no stable isotope, so this crystal is radioactive.", "The formation energy isn't corrected for spin–orbit coupling.", "The magnetic orders were compared without spin–orbit coupling, which is strong on Ru, and can change which is lowest.", "r²SCAN+U can choose the wrong magnetic order, or give one to a crystal that really has none."], "caution": "Some of these results are doubtful; see the notes after them.", "values": {"formation_energy_eV_per_atom": -2.453, "energy_above_hull_meV_per_atom": 2, "band_gap_eV": 0.0, "states_at_fermi_level_per_eV_per_atom": 0.14, "unenhanced_sommerfeld_coefficient_mJ_per_K2_per_mol_of_atoms": 0.32, "density_g_per_cm3": 7.33, "volume_Å3_per_atom": 14.6, "magnetic_order": "ferrimagnetic", "kind_of_order_is_decided_in_this_method": true, "net_moment_μB_per_formula_unit": 0.0, "band_gap_with_spin_orbit_eV": 0.0, "states_at_fermi_level_with_spin_orbit_per_eV_per_atom": 0.16, "dimensions_of_bonding": 3, "is_polar": false, "nearest_neighbours_Å": {"Ru–O": 1.96, "Pu–O": 2.18, "Ba–O": 2.8}, "neighbours": {"Ba1 and Ba2": "12 O at 2.80 to 3.20 Å", "Pu": "6 O at 2.18 Å [PuO₆ octahedron]", "Ru1": "6 O at 2.02 Å and 2 Ru at 2.51 Å [RuO₆ octahedron, angles 85 to 95°]", "Ru2": "6 O (3 at 1.96 and 3 at 2.02 Å) and 1 Ru at 2.51 Å [RuO₆ octahedron]", "O1": "2 Ru at 2.02 Å (77° apart) and 4 Ba (1 at 2.80, 1 at 2.92 and 2 at 2.95 Å)", "O2": "1 Ru at 1.96 Å, 1 Pu at 2.18 Å and 4 Ba (2 at 2.95, 1 at 3.13 and 1 at 3.20 Å)"}, "shortest_distances_of_other_pairs_Å": {"Ba–Ru": 3.51, "Ba–Pu": 3.71, "Ba–Ba": 3.98}, "lowest_mixture_of_other_formulas": [{"formula": "Ba4Ru3O10", "space_group": "Cmce", "share_of_atoms": 0.85, "formation_energy_eV_per_atom": -2.251, "structure_is_from": "the Materials Project"}, {"formula": "PuO2", "space_group": "Fm-3m", "share_of_atoms": 0.15, "formation_energy_eV_per_atom": -3.613, "structure_is_from": "the Materials Project"}], "energy_above_that_mixture_meV_per_atom": 2}, "structure": {"cell": {"a": 5.875, "c": 29.312}, "sites": [["Ba", "6c", 0, 0, 0.1313], ["Ba", "6c", 0, 0, 0.2824], ["Pu", "3a", 0, 0, 0], ["Ru", "3b", 0, 0, 0.5], ["Ru", "6c", 0, 0, 0.4145], ["O", "18h", 0.1556, 0.8444, 0.457], ["O", "18h", 0.1587, 0.8413, 0.6234]], "relaxed_in": "r²SCAN+U (U = 1 eV on Pu)", "before_relaxation": {"source": "a guess, made by putting other elements into another crystal's structure, and relaxing or resizing it with learned potentials", "space_group": "R-3m", "cell": {"a": 5.86, "c": 29.057}, "sites": [["Ba", "6c", 0, 0, 0.132], ["Ba", "6c", 0, 0, 0.2818], ["Pu", "3a", 0, 0, 0], ["Ru", "3b", 0, 0, 0.5], ["Ru", "6c", 0, 0, 0.4139], ["O", "18h", 0.1572, 0.8428, 0.4576], ["O", "18h", 0.1606, 0.8394, 0.6241]]}}, "notes_on_the_results": {"notes": ["The states at the Fermi level are averaged over about 0.1 eV. Its bands overlap so little that this average may be what gives it most of them, so they and the Sommerfeld coefficient are only rough.", "Through its 12 O, Ba1 shares faces with 7 Ba, 1 Pu and 6 Ru, and corners with 9 Ba and 3 Ru. Through its 12 O, Ba2 shares faces with 7 Ba, 3 Pu and 4 Ru, and corners with 9 Ba and 3 Ru. Through its 6 O, Pu shares faces with 8 Ba, and corners with 6 Ru. Through its 6 O, Ru1 shares faces with 6 Ba and 2 Ru, and corners with 6 Ba. Through its 6 O, Ru2 shares faces with 7 Ba and 1 Ru, and corners with 3 Ba and 3 Pu.", "The relaxed crystal is itself among the listed phases, one built by analogy with a form of Ba₄TbRu₃O₁₂.", "Occupations of the f shells' natural orbitals, out of 1 for each spin, with U = 1 eV on Pu: Pu, majority 0.98, 0.97, 0.96 × 2, 0.18 × 2, 0.14 and minority 0.12 × 3, 0.06 × 3, 0.00. These 5f orbitals are found without spin–orbit coupling, which would mix them, so the real states are combinations of them.", "The electrons with a U may settle in several states, and this is the lowest that a search found in this cell.", "It has no gap, as the valence and conduction bands overlap, by at least 0.03 eV.", "With spin–orbit coupling it has no gap, as the valence and conduction bands, of both spins together, overlap by at least 0.08 eV. Without it there is none, as they overlap by at least 0.03 eV. The two overlaps come from different k-points, so a change in them needn't all be the coupling's.", "The crystal comes out as a metal with its U, which suits insulators: a U favours moments, and an order of charges or orbitals that would open a gap can be missed."]}, "run_times": {"relaxation_and_ground_state": ["The learned potential PET-OMat, first guess at the structure, which DFT may not use (20 atoms): 12 s on 4 vCPUs (AMD EPYC).", "r²SCAN+U single point, 4 runs (20 atoms, spin-polarised): from 34 s (25 k-points, light settings) to 2.5 min (32 k-points) on 4 vCPUs (Intel Xeon), summing to 5.6 min.", "r²SCAN+U single point, 11 runs (spin-polarised): from 20 s (20 atoms, 108 k-points, light settings) to 2.9 min (40 atoms, 54 k-points, light settings) on 16 vCPUs (Intel Xeon), summing to 16 min.", "r²SCAN+U search for the lowest filling of the orbitals, 2 runs (20 atoms, 16 k-points, spin-polarised, light settings): 63 s to 2.5 min each on 4 vCPUs (Intel Xeon).", "r²SCAN+U relaxation (20 atoms, 196 k-points, spin-polarised, 8 steps): 3.4 min on 16 vCPUs (Intel Xeon).", "r²SCAN+U single point with band energies, 3 runs (20 atoms, 338 k-points, spin-polarised): from 65 s (bands at 98 k-points) to 1.9 min (bands at 13 k-points) on 16 vCPUs (Intel Xeon), summing to 4.7 min.", "r²SCAN+U single point with density of states (20 atoms, 64 k-points, 512-point k-mesh for the density of states, spin-polarised): 17 s on 16 vCPUs (AMD EPYC).", "r²SCAN+U+SOC single point with density of states (20 atoms, 64 k-points, 512-point k-mesh for the density of states): 2.4 min on 16 vCPUs (AMD EPYC).", "r²SCAN+U+SOC single point with band energies (20 atoms, 64 k-points, bands at 17 k-points): 6.2 min on 16 vCPUs (Intel Xeon).", "Together these used 9.4 vCPU-hours."]}}